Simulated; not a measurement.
{"material": "amorphous Mg₁O₀.₆₁N₀.₂₆ on GaN", "family": "amorphous insulators on GaN and silicon carbide", "design": {"channel": "GaN", "host": "Mg", "guest": null, "share": 0.1, "nitrogen": 0.3}, "what": "one cell of amorphous Mg₁O₀.₆₁N₀.₂₆", "formula": "Mg75N20O45", "method": "Quenched from the melt with the learned potential PET-MAD, which also gave the vibrations, and relaxed with its cell in r²SCAN (our DFT code). The gap with vibrations is from one snapshot, so its difference from the gap at rest is noisy. A gap is at Γ. It passes over one filled level for every 20 anions, and up to as many empty ones that are spread over fewer than ten atoms. The optical permittivity is from r²SCAN in VASP.", "check_against_measurements": {"summary": "Barriers for holes were compared with 18 photoemission values from three groups, mostly of simple oxides on GaN. A change of insulator within one group's values was 0.63 eV off, against 1.03 eV for predicting no change, but among the metal oxides alone it was hardly better than predicting no change. Barriers for electrons failed the same check (1.6 eV off, no better than no change), and oxynitrides, the interface's own dipole and the other properties are unchecked.", "properties": {"barrier for holes": {"bar": "missed, with an error in a change of 0.63 eV, where 0.5 was allowed and predicting no change gives 1.03", "least_change_taken_as_resolved": "0.65 eV"}}, "failed": {"barrier for electrons": "an error in a change of 1.63 eV, against a bar of 0.50 and 1.60 for predicting no change"}}, "known_limit": "Against 12 measured cases on GaN and SiC, ten of this method's conduction edges were within about 0.8 eV, as often high as low. MgO's was about 3 eV too low, and that of an oxide of Al and Ti 1.5 eV too high. So a change in the barrier for electrons between insulators was no better than predicting none.", "caveats": ["By our own rule, a cell is partly crystallised if its cations' strongest Bragg peak is over half a perfect crystal's. Glassy ones have 0.15 to 0.4 of it, and some lie between.", "The hybrid's gaps of these glasses can miss those of real films by about 2 eV either way. Silica's is 9.9 eV against a measured 8.9 (Afanas'ev and Stesmans, 2000), and MgO's barriers on GaN are 2.3 eV for holes and 0.1 for electrons, against a measured 1.2 and 2.8 (Supardan and colleagues, 2019)."], "quench_ps": 13.8, "partly_crystallised": false, "density_g_cm3": 2.827, "optical_permittivity_zz": 3.69, "gap_ev": {"r2scan": 1.912, "hse06": 2.58, "dielectric_dependent_pbe0": 3.451, "dielectric_dependent_pbe0_with_vibrations": 3.226}, "cations": {"Mg": {"anions_around": 4.32, "median_bond_angstrom": 2.068}}, "largest_force_left_ev_angstrom": 0.039, "structure_from_learned_potential": {"lattice_angstrom": [[11.817, 0.0, 0.0], [0.0, 11.817, 0.0], [0.0, 0.0, 11.817]], "sites_fractional": [["O", 0.6447, 0.1217, 0.0441], ["O", 0.2309, 0.6717, 0.364], ["O", 0.897, 0.8329, 0.3927], ["Mg", 0.2063, 0.9342, 0.6311], ["N", 0.732, 0.2921, 0.5796], ["Mg", 0.7997, 0.6388, 0.3458], ["O", 0.2885, 0.3339, 0.2115], ["O", 0.6642, 0.0495, 0.7349], ["Mg", 0.3675, 0.8718, 0.0794], ["O", 0.8532, 0.7543, 0.1751], ["Mg", 0.5357, 0.3454, 0.5689], ["N", 0.1343, 0.1286, 0.2822], ["Mg", 0.312, 0.4595, 0.738], ["Mg", 0.7742, 0.9294, 0.6746], ["Mg", 0.9472, 0.5831, 0.5127], ["Mg", 0.6432, 0.12, 0.5604], ["Mg", 0.9248, 0.3664, 0.0808], ["Mg", 0.1276, 0.3704, 0.8888], ["Mg", 0.6408, 0.8848, 0.0717], ["Mg", 0.7227, 0.3009, 0.3957], ["Mg", 0.3699, 0.0985, 0.5896], ["Mg", 0.9708, 0.5666, 0.1629], ["Mg", 0.3326, 0.9789, 0.2887], ["N", 0.2626, 0.4274, 0.9744], ["Mg", 0.1448, 0.1992, 0.7182], ["Mg", 0.1789, 0.0903, 0.4479], ["Mg", 0.8869, 0.0157, 0.0808], ["N", 0.3922, 0.9386, 0.688], ["Mg", 0.5315, 0.2391, 0.305], ["N", 0.4222, 0.6197, 0.8074], ["Mg", 0.9201, 0.774, 0.0221], ["Mg", 0.8702, 0.521, 0.9155], ["O", 0.1665, 0.6874, 0.826], ["O", 0.5013, 0.1902, 0.6106], ["N", 0.8674, 0.0381, 0.2514], ["N", 0.6391, 0.6247, 0.2499], ["Mg", 0.7985, 0.8806, 0.2686], ["O", 0.9741, 0.2147, 0.6657], ["N", 0.8754, 0.6872, 0.8727], ["Mg", 0.9686, 0.8304, 0.5456], ["O", 0.8807, 0.2044, 0.082], ["N", 0.0382, 0.9991, 0.0018], ["Mg", 0.479, 0.7352, 0.9319], ["O", 0.5963, 0.4846, 0.6434], ["N", 0.2519, 0.7721, 0.5877], ["O", 0.1692, 0.2016, 0.8951], ["N", 0.7886, 0.9134, 0.9738], ["O", 0.5848, 0.9338, 0.5076], ["O", 0.2714, 0.8853, 0.9103], ["Mg", 0.5916, 0.2988, 0.0379], ["Mg", 0.3285, 0.6434, 0.5001], ["Mg", 0.973, 0.3873, 0.7221], ["Mg", 0.52, 0.4567, 0.8664], ["Mg", 0.1728, 0.4096, 0.114], ["O", 0.5325, 0.4633, 0.0367], ["O", 0.7653, 0.4591, 0.3764], ["Mg", 0.3203, 0.1747, 0.1809], ["Mg", 0.8044, 0.2666, 0.9263], ["Mg", 0.9267, 0.9659, 0.8677], ["O", 0.7835, 0.646, 0.521], ["Mg", 0.3019, 0.5858, 0.9327], ["Mg", 0.5596, 0.9242, 0.6843], ["Mg", 0.172, 0.3796, 0.5597], ["O", 0.6569, 0.3004, 0.2106], ["Mg", 0.1614, 0.6431, 0.6541], ["Mg", 0.5385, 0.5496, 0.3699], ["N", 0.3477, 0.6998, 0.0524], ["N", 0.9729, 0.597, 0.3387], ["O", 0.6234, 0.7196, 0.0099], ["Mg", 0.97, 0.1853, 0.2377], ["Mg", 0.9942, 0.0413, 0.6331], ["O", 0.9303, 0.894, 0.7139], ["O", 0.5049, 0.3769, 0.4049], ["O", 0.6362, 0.8984, 0.2442], ["Mg", 0.7389, 0.653, 0.1076], ["Mg", 0.3998, 0.9723, 0.8518], ["O", 0.4239, 0.1264, 0.8789], ["Mg", 0.3339, 0.2633, 0.9159], ["Mg", 0.7082, 0.389, 0.7289], ["N", 0.0369, 0.3885, 0.2079], ["N", 0.6707, 0.783, 0.7055], ["O", 0.6574, 0.1437, 0.3856], ["Mg", 0.1906, 0.8299, 0.4265], ["O", 0.9951, 0.4218, 0.5248], ["O", 0.8573, 0.1225, 0.8561], ["Mg", 0.728, 0.776, 0.8795], ["Mg", 0.9324, 0.4198, 0.3472], ["O", 0.432, 0.2452, 0.0696], ["Mg", 0.1744, 0.0234, 0.899], ["O", 0.2627, 0.5233, 0.5957], ["N", 0.651, 0.3146, 0.8681], ["Mg", 0.0084, 0.7431, 0.7853], ["Mg", 0.3106, 0.7733, 0.7586], ["O", 0.9992, 0.6827, 0.6294], ["N", 0.5002, 0.6897, 0.4826], ["Mg", 0.1356, 0.0021, 0.1514], ["Mg", 0.4095, 0.857, 0.5306], ["Mg", 0.1313, 0.5453, 0.3598], ["Mg", 0.0092, 0.9692, 0.3484], ["Mg", 0.8076, 0.1677, 0.7016], ["O", 0.125, 0.8768, 0.2693], ["O", 0.3154, 0.9819, 0.456], ["Mg", 0.0046, 0.1769, 0.9443], ["Mg", 0.5663, 0.0071, 0.3509], ["O", 0.3017, 0.0198, 0.1198], ["Mg", 0.654, 0.764, 0.5297], ["Mg", 0.4803, 0.0885, 0.0328], ["Mg", 0.3914, 0.4075, 0.0994], ["Mg", 0.0092, 0.7547, 0.2594], ["Mg", 0.7048, 0.0502, 0.903], ["O", 0.8229, 0.0543, 0.5692], ["O", 0.1256, 0.0322, 0.7408], ["O", 0.885, 0.2489, 0.3735], ["Mg", 0.5118, 0.6054, 0.1205], ["O", 0.2076, 0.4096, 0.4054], ["Mg", 0.8181, 0.0903, 0.4067], ["O", 0.4168, 0.3475, 0.7882], ["Mg", 0.5236, 0.2144, 0.7792], ["Mg", 0.814, 0.6582, 0.7], ["Mg", 0.9058, 0.2819, 0.5333], ["N", 0.9562, 0.3606, 0.9056], ["O", 0.1467, 0.3786, 0.7268], ["O", 0.4993, 0.9191, 0.9835], ["O", 0.4087, 0.5399, 0.2451], ["Mg", 0.739, 0.1565, 0.1774], ["Mg", 0.7378, 0.4842, 0.5454], ["N", 0.0778, 0.9597, 0.5064], ["Mg", 0.5283, 0.6349, 0.6695], ["O", 0.2275, 0.1979, 0.5692], ["Mg", 0.3175, 0.6873, 0.2259], ["O", 0.4436, 0.1058, 0.2824], ["Mg", 0.1797, 0.7602, 0.9879], ["Mg", 0.1543, 0.2963, 0.3033], ["O", 0.4017, 0.8335, 0.2523], ["O", 0.0594, 0.6971, 0.0919], ["Mg", 0.546, 0.7684, 0.3038], ["Mg", 0.3537, 0.4162, 0.3399], ["N", 0.8258, 0.5047, 0.0892], ["O", 0.8366, 0.4908, 0.7053], ["Mg", 0.7066, 0.4594, 0.2082]]}, "structure_after_r2scan": {"lattice_angstrom": [[11.922, 0.332, -0.143], [0.332, 12.054, 0.233], [-0.143, 0.233, 11.554]], "sites_fractional": [["O", 0.6424, 0.1154, 0.0536], ["O", 0.1844, 0.6785, 0.3564], ["O", 0.9218, 0.8246, 0.3952], ["Mg", 0.2192, 0.9383, 0.6223], ["N", 0.7282, 0.2873, 0.5878], ["Mg", 0.7818, 0.621, 0.3415], ["O", 0.3374, 0.3205, 0.2354], ["O", 0.6731, 0.05, 0.7365], ["Mg", 0.3651, 0.8681, 0.0839], ["O", 0.8455, 0.734, 0.1765], ["Mg", 0.5455, 0.3387, 0.5695], ["N", 0.1448, 0.1503, 0.2611], ["Mg", 0.2884, 0.4483, 0.7564], ["Mg", 0.7869, 0.9312, 0.6716], ["Mg", 0.9466, 0.5952, 0.509], ["Mg", 0.645, 0.1149, 0.5594], ["Mg", 0.939, 0.3723, 0.0827], ["Mg", 0.1236, 0.3596, 0.8921], ["Mg", 0.6505, 0.8785, 0.0735], ["Mg", 0.7005, 0.3024, 0.3942], ["Mg", 0.3769, 0.0956, 0.5878], ["Mg", 0.9411, 0.5762, 0.1663], ["Mg", 0.3529, 0.9821, 0.2914], ["N", 0.2445, 0.4539, 0.949], ["Mg", 0.1432, 0.1969, 0.7122], ["Mg", 0.1786, 0.1018, 0.4365], ["Mg", 0.8905, 0.0218, 0.082], ["N", 0.4017, 0.9268, 0.6895], ["Mg", 0.5047, 0.2491, 0.2883], ["N", 0.4391, 0.6268, 0.8119], ["Mg", 0.9158, 0.7685, 0.0256], ["Mg", 0.861, 0.5185, 0.9073], ["O", 0.181, 0.6989, 0.8225], ["O", 0.5023, 0.1882, 0.6083], ["N", 0.868, 0.0329, 0.255], ["N", 0.6193, 0.6136, 0.2446], ["Mg", 0.8087, 0.869, 0.2712], ["O", 0.9745, 0.2086, 0.6712], ["N", 0.8869, 0.6839, 0.8749], ["Mg", 0.9883, 0.8364, 0.5516], ["O", 0.8812, 0.2155, 0.0954], ["N", 0.0417, 0.01, 0.0016], ["Mg", 0.4914, 0.7266, 0.9447], ["O", 0.5958, 0.4829, 0.6202], ["N", 0.2608, 0.7732, 0.5748], ["O", 0.1747, 0.1972, 0.8925], ["N", 0.7996, 0.9149, 0.9787], ["O", 0.5934, 0.9452, 0.511], ["O", 0.2761, 0.8889, 0.9233], ["Mg", 0.5749, 0.2885, 0.0405], ["Mg", 0.3273, 0.6407, 0.4761], ["Mg", 0.9644, 0.3871, 0.7189], ["Mg", 0.5084, 0.4531, 0.8745], ["Mg", 0.1354, 0.5298, 0.0586], ["O", 0.4984, 0.4542, 0.051], ["O", 0.7497, 0.4536, 0.3739], ["Mg", 0.3154, 0.1698, 0.1773], ["Mg", 0.8005, 0.2756, 0.9402], ["Mg", 0.9308, 0.9693, 0.8735], ["O", 0.78, 0.6416, 0.5188], ["Mg", 0.312, 0.601, 0.9217], ["Mg", 0.5707, 0.9258, 0.6863], ["Mg", 0.1973, 0.37, 0.5603], ["O", 0.6418, 0.2985, 0.2064], ["Mg", 0.1734, 0.65, 0.6449], ["Mg", 0.5494, 0.5464, 0.3982], ["N", 0.3446, 0.6923, 0.0648], ["N", 0.9576, 0.5851, 0.3398], ["O", 0.6424, 0.7334, 0.9924], ["Mg", 0.9714, 0.1771, 0.2435], ["Mg", 0.0027, 0.0423, 0.6331], ["O", 0.9472, 0.8982, 0.7197], ["O", 0.515, 0.3711, 0.4053], ["O", 0.6432, 0.881, 0.2543], ["Mg", 0.7218, 0.644, 0.105], ["Mg", 0.4041, 0.9628, 0.8559], ["O", 0.4408, 0.1112, 0.8697], ["Mg", 0.3367, 0.2355, 0.8973], ["Mg", 0.6973, 0.3912, 0.7343], ["N", 0.0635, 0.4348, 0.1817], ["N", 0.6946, 0.7954, 0.702], ["O", 0.6672, 0.1418, 0.3814], ["Mg", 0.1954, 0.8429, 0.4176], ["O", 0.9398, 0.4281, 0.5395], ["O", 0.8526, 0.1291, 0.8695], ["Mg", 0.7421, 0.7852, 0.8741], ["Mg", 0.919, 0.4205, 0.3581], ["O", 0.4134, 0.2334, 0.051], ["Mg", 0.1756, 0.0228, 0.8986], ["O", 0.2713, 0.5199, 0.597], ["N", 0.6413, 0.3172, 0.8761], ["Mg", 0.0146, 0.7393, 0.7868], ["Mg", 0.3291, 0.7708, 0.7468], ["O", 0.0086, 0.6835, 0.6277], ["N", 0.5071, 0.7005, 0.4881], ["Mg", 0.1425, 0.0104, 0.1501], ["Mg", 0.4155, 0.8523, 0.5288], ["Mg", 0.1192, 0.5324, 0.3297], ["Mg", 0.0048, 0.9573, 0.3443], ["Mg", 0.8068, 0.1655, 0.707], ["O", 0.1214, 0.8803, 0.2575], ["O", 0.3172, 0.9896, 0.456], ["Mg", 0.0031, 0.1792, 0.9413], ["Mg", 0.5871, 0.0072, 0.3479], ["O", 0.3064, 0.0184, 0.1225], ["Mg", 0.6578, 0.7687, 0.5335], ["Mg", 0.4801, 0.0766, 0.0426], ["Mg", 0.3552, 0.3861, 0.0761], ["Mg", 0.0266, 0.7392, 0.2844], ["Mg", 0.7078, 0.0553, 0.909], ["O", 0.8323, 0.0569, 0.5724], ["O", 0.1419, 0.033, 0.7338], ["O", 0.8865, 0.2506, 0.3708], ["Mg", 0.472, 0.5795, 0.1553], ["O", 0.1989, 0.4043, 0.4002], ["Mg", 0.8255, 0.0937, 0.409], ["O", 0.4117, 0.3427, 0.7911], ["Mg", 0.529, 0.2128, 0.7792], ["Mg", 0.8139, 0.6591, 0.7015], ["Mg", 0.896, 0.2743, 0.5366], ["N", 0.955, 0.3559, 0.9052], ["O", 0.14, 0.3713, 0.72], ["O", 0.4989, 0.9125, 0.0003], ["O", 0.3879, 0.5685, 0.3137], ["Mg", 0.736, 0.1594, 0.1876], ["Mg", 0.7599, 0.4757, 0.5506], ["N", 0.0827, 0.9699, 0.4986], ["Mg", 0.521, 0.6233, 0.6579], ["O", 0.2332, 0.1984, 0.5661], ["Mg", 0.2943, 0.7003, 0.2356], ["O", 0.4594, 0.0973, 0.2694], ["Mg", 0.1834, 0.7694, 0.9855], ["Mg", 0.1679, 0.3176, 0.2647], ["O", 0.3878, 0.8281, 0.2658], ["O", 0.0666, 0.6845, 0.0859], ["Mg", 0.5388, 0.7595, 0.3054], ["Mg", 0.3556, 0.4183, 0.3603], ["N", 0.8134, 0.4963, 0.0863], ["O", 0.8186, 0.4939, 0.7307], ["Mg", 0.691, 0.451, 0.1993]]}, "run_times": ["r²SCAN and HSE06 on the channel's crystal in our DFT code (4 atoms): 11 s on 16 vCPUs (Intel Xeon).", "melt, quench and vibrations of the glass with PET-MAD, 6 runs (140 atoms): 3,152 to 3,461 s each on 4 vCPUs (AMD EPYC).", "r²SCAN relaxation of the glass in our DFT code, 6 runs (140 atoms): 93 to 361 s each on 16 vCPUs (AMD EPYC).", "levels of the glass in our DFT code, once with HSE06 and twice with dielectric-dependent PBE0, 6 runs (140 atoms): 344 to 725 s each on 16 vCPUs (AMD EPYC, Intel Xeon).", "melt and quench of the insulator on the channel with PET-MAD, 10 runs (322 atoms): 1,513 to 9,881 s each on 16 vCPUs (AMD EPYC).", "r²SCAN relaxation of the stack in our DFT code, 10 runs (412 atoms): 320 to 718 s each on 16 vCPUs (AMD EPYC, Intel Xeon)."]}